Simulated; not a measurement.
{"formula": "Sr2P7Cl", "space_group": "C2/c", "property": "electric field gradients and quadrupole couplings", "method": {"name": "r²SCAN+rVV10", "program": "dft", "known_error": "In our tests on 74 crystals, 83 quadrupole couplings of various elements lay typically 10% from the measured ones, and within 25% four times in five, though small ones can be far off."}, "notes": ["The gradients are for atoms at rest. Vzz is the tensor's principal value of largest size. A coupling is the size of eQVzz/h, for the isotope's tabulated quadrupole moment Q (Stone, IAEA, INDC(NDS)-0833, 2021). A site's number counts its element's sites in the structure's order.", "The remaining notes are on the crystal's structure and ground state.", "The gap in r²SCAN+rVV10 is typically 20 to 30% too narrow, by our tests."], "caution": "Some of these results are doubtful; see the notes after them.", "values": {"sites": {"Sr1": {"Vzz_1e21_V_per_m2": -3.39, "asymmetry": 0.68, "isotope": "87Sr", "quadrupole_coupling_size_MHz": 25.0, "highest_NQR_line_MHz": 4.01}, "Sr2": {"Vzz_1e21_V_per_m2": -4.69, "asymmetry": 0.01, "isotope": "87Sr", "quadrupole_coupling_size_MHz": 34.6, "highest_NQR_line_MHz": 5.77}, "Sr3": {"Vzz_1e21_V_per_m2": -3.18, "asymmetry": 0.45, "isotope": "87Sr", "quadrupole_coupling_size_MHz": 23.5, "highest_NQR_line_MHz": 3.84}, "Sr4": {"Vzz_1e21_V_per_m2": -3.02, "asymmetry": 0.43, "isotope": "87Sr", "quadrupole_coupling_size_MHz": 22.3, "highest_NQR_line_MHz": 3.66}, "Sr5": {"Vzz_1e21_V_per_m2": -1.79, "asymmetry": 0.82, "isotope": "87Sr", "quadrupole_coupling_size_MHz": 13.2, "highest_NQR_line_MHz": 2.08}, "P1": {"Vzz_1e21_V_per_m2": -9.5, "asymmetry": 0.05}, "P2": {"Vzz_1e21_V_per_m2": -7.91, "asymmetry": 0.47}, "P3": {"Vzz_1e21_V_per_m2": 10.9, "asymmetry": 0.94}, "P4": {"Vzz_1e21_V_per_m2": 10.3, "asymmetry": 0.92}, "P5": {"Vzz_1e21_V_per_m2": -10.7, "asymmetry": 0.94}, "P6": {"Vzz_1e21_V_per_m2": 9.62, "asymmetry": 0.91}, "P7": {"Vzz_1e21_V_per_m2": -7.43, "asymmetry": 0.64}, "P8": {"Vzz_1e21_V_per_m2": 9.96, "asymmetry": 0.85}, "P9": {"Vzz_1e21_V_per_m2": -7.47, "asymmetry": 0.61}, "P10": {"Vzz_1e21_V_per_m2": -9.8, "asymmetry": 0.14}, "P11": {"Vzz_1e21_V_per_m2": -8.56, "asymmetry": 0.31}, "P12": {"Vzz_1e21_V_per_m2": -11.7, "asymmetry": 0.91}, "P13": {"Vzz_1e21_V_per_m2": -7.8, "asymmetry": 0.61}, "P14": {"Vzz_1e21_V_per_m2": -7.22, "asymmetry": 0.73}, "Cl1": {"Vzz_1e21_V_per_m2": 1.34, "asymmetry": 0.79, "Vzz_axis": "towards a neighbouring Sr", "isotope": "35Cl", "quadrupole_coupling_size_MHz": 2.65, "highest_NQR_line_MHz": 1.46}, "Cl2": {"Vzz_1e21_V_per_m2": -1.26, "asymmetry": 0.92, "Vzz_axis": "at 49° to its shortest bond (to Sr)", "isotope": "35Cl", "quadrupole_coupling_size_MHz": 2.5, "highest_NQR_line_MHz": 1.41}}}, "structure": {"cell": {"a": 14.609, "b": 12.226, "c": 22.337, "beta": 103.86}, "sites": [["Sr", "4e", 0, 0.1399, 0.25], ["Sr", "4e", 0, 0.7152, 0.25], ["Sr", "8f", 0.0876, 0.201, 0.946], ["Sr", "8f", 0.1561, 0.4894, 0.6062], ["Sr", "8f", 0.2283, 0.4923, 0.3881], ["P", "8f", 0.0176, 0.3038, 0.0818], ["P", "8f", 0.0528, 0.0521, 0.4424], ["P", "8f", 0.0748, 0.3087, 0.5106], ["P", "8f", 0.0772, 0.1392, 0.0867], ["P", "8f", 0.0863, 0.2892, 0.3626], ["P", "8f", 0.1115, 0.1352, 0.668], ["P", "8f", 0.1537, 0.1622, 0.507], ["P", "8f", 0.1553, 0.1298, 0.8269], ["P", "8f", 0.1606, 0.1487, 0.4077], ["P", "8f", 0.167, 0.0294, 0.7478], ["P", "8f", 0.1692, 0.2853, 0.2414], ["P", "8f", 0.1804, 0.4604, 0.2447], ["P", "8f", 0.1962, 0.2762, 0.6989], ["P", "8f", 0.2251, 0.2745, 0.807], ["Cl", "8f", 0.0362, 0.4057, 0.866], ["Cl", "8f", 0.2151, 0.3891, 0.0032]], "relaxed_in": "r²SCAN+rVV10", "starting_structure": "a calculated one from the Materials Project"}, "ground_state": {"method": "r²SCAN+rVV10", "program": "dft", "energy_above_hull_meV_per_atom": 2, "magnetic_order": "none"}, "notes_on_the_results": {"notes": ["By Löwdin's projections, Cl1's p orbital along the axis of Vzz holds 1.82 electrons, and the two across it 1.83 each on average; Cl2's p orbital along the axis of Vzz holds 1.84 electrons, and the two across it 1.82 each on average. These counts move charge from anions to cations, so they compare only between sites with like neighbours, and to about 0.03 electron. In our tests an imbalance of under 0.2 electron followed the gradient poorly.", "Where the asymmetry is near 1, Vzz's sign and axis say little.", "The remaining notes are on the crystal's structure and ground state.", "Learned potentials relaxed some other structures of this formula and put them higher, and DFT didn't calculate them, so one may still be lower."]}, "run_times": {"this_property": ["r²SCAN+rVV10 single point with electric field gradients (80 atoms, 24 k-points): 91 s on 16 vCPUs (Intel Xeon).", "r²SCAN+rVV10 single point (80 atoms, 24 k-points): 2.0 min on 16 vCPUs (AMD EPYC).", "Together these used 57 vCPU-minutes."]}}